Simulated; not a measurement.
{"reaction": "Ru(thd)2(CO)2 + NH3 → Ru(NH2)(thd)(CO)2 + Hthd", "what": "Exchange of thd in dicarbonylbis(2,2,6,6-tetramethyl-3,5-heptanedionato)ruthenium with NH3, in the gas", "ligands": {"thd": "2,2,6,6-tetramethyl-3,5-heptanedionato", "CO": "carbonyl", "NH2": "amido"}, "about": "Each species is calculated as one uncharged molecule in vacuum, in its lowest form found, whatever its form in a real solid, liquid or vapour. Molecules are chosen to fill series, and some have never been made.", "series": ["Exchange of X in Ru(CO)2X2 with NH3, in the gas"], "method": {"program": "The DFT code, in Gaussian basis sets, with all electrons and scalar relativity (X2C).", "structures": "Shapes, conformers and spins were searched with the learned potential OrbMol-v2. The lowest few of each spin were then relaxed in PBE0-D3(BJ), which also gave the harmonic vibrations. That used x2c-TZVPPall on C and H, and the energies' basis on other atoms.", "energies": "Single points on those structures, each with a search for lower electronic states, in x2c-TZVPPall (quadruple zeta from K on) with added diffuse functions, and with no counterpoise correction. Open shells are unrestricted, and so is a singlet where that lowers it. Each species has the spin that is lowest in ωB97M-V, which is the main method. ωB97M(2) is a double hybrid. Its second-order term can fail badly for a partly filled d shell, above all in the first row.", "thermal_terms": "An ideal gas at 1 bar, of rigid rotors with PBE0-D3(BJ)'s unscaled harmonic vibrations. The entropy of modes under about 100 cm⁻¹ is damped by Grimme's formula. Only one conformer counts, so entropies and free energies of floppy molecules are rough. All the methods share these terms, and the spin–orbit shift.", "charges_and_bond_orders": "Intrinsic charges and spin populations come from the DFT code's own form of intrinsic atomic orbitals, and bond orders are Wiberg–Mayer indices in similar orbitals.", "spin_orbit_coupling": "Its shift is that of self-consistent two-component PBE0, in a triple-zeta basis with spin–orbit core potentials on heavy atoms. A light degenerate radical has its first-order lowering instead, and a free F, Cl or Br atom has its hydride's shift plus that lowering (an atom's from the DFT code's built-in PBE atom)."}, "check_against_measurements": "This reaction counts as unchecked, as the check had too few cases like it. On 30 measured exchange enthalpies (nearly all the mean, per ligand, of replacing all of a centre's halides, methyls or hydrides with HF or water), ωB97M-V is off by a mean of 5 kJ/mol (11%), and passes the marks that were set beforehand.", "check_of_the_search": "Of 139 random reactions that were searched again, with 2.5 times the effort and other random starts, 0 of 263 species and 2 of 32 saddles came out over 4 kJ/mol lower. The largest fall in a barrier was 41 kJ/mol (13%). The reaction enthalpies moved by a mean of 0.1 kJ/mol (0.04%). That leaves out 1 whose repeat hadn't ended.", "products_less_reactants": {"enthalpy_at_298_K_kJ_per_mol": {"ωB97M-V": 156.7, "PBE0-D3(BJ)": 132.8, "r²SCAN-D4": 140.3, "ωB97M(2)": 156.7}, "agreement": "The 4 values agree on its sign. They span 24 kJ/mol, or 15% of ωB97M-V's.", "its_parts_kJ_per_mol": {"ωB97M-V electronic energy": 158.6, "spin–orbit shift": 0.0, "PBE0-D3(BJ) zero-point energy": 2.4, "heating to 298 K": -4.4}, "PBE0-D3(BJ)_entropy_at_298_K_J_per_mol_K": 68, "ωB97M-V_Gibbs_energy_at_1_bar_kJ_per_mol": {"298 K": 136, "500 K": 121, "700 K": 105}, "D3(BJ)_dispersion's_part_of_PBE0's_value_kJ_per_mol": 24.9}, "barrier": {"path": "One step, in the reactant's spin, in which one molecule of the co-reactant binds to the centre, and passes a hydrogen to the leaving ligand's donor atom. No other mechanism was searched, and one may be faster. Any complex of the two reactants isn't calculated here. Where a Lewis acid meets a base such as NH3 or H2O, the barrier from their complex can be higher by 100 kJ/mol or more.", "search": "It's the lowest found in 48 tries with the learned potential OrbMol-v2, refined in PBE0-D3(BJ). It was followed downhill to both sides in PBE0-D3(BJ) too. ", "check_against_measurements": "This kind of step is unchecked, as the check had no such case. A check on 9 measured activation energies (of β-hydride elimination from alkyls of B, Al and Ga, and of the decay of SiH4, Si2H6 and GeH4) missed its marks, as only 5 gave a saddle in PBE0. With ωB97M-V added for such saddles, 9 of the same cases give one, and ωB97M-V is off by a mean of 10 kJ/mol (6.3%), and most on Si2H6, whose saddle lies under its products. Its changes between like molecules are 83% off, and too few are clear for a verdict.", "notes": ["In enthalpy the saddle lies below the separate products, so parting those takes more than this barrier."], "from_the_separate_reactants_to_the_saddle_without_tunnelling": {"enthalpy_at_298_K_kJ_per_mol": {"ωB97M-V": 134.2, "PBE0-D3(BJ)": 135.6, "r²SCAN-D4": 138.7, "ωB97M(2)": 140.5}, "agreement": "The 4 values agree on its sign. They span 6 kJ/mol, or 5% of ωB97M-V's.", "its_parts_kJ_per_mol": {"ωB97M-V electronic energy": 137.5, "spin–orbit shift": -0.1, "PBE0-D3(BJ) zero-point energy": 0.6, "heating to 298 K": -3.8}, "PBE0-D3(BJ)_entropy_at_298_K_J_per_mol_K": -150, "ωB97M-V_Gibbs_energy_at_1_bar_kJ_per_mol": {"298 K": 179, "500 K": 210, "700 K": 242}, "D3(BJ)_dispersion's_part_of_PBE0's_value_kJ_per_mol": -17.1}, "saddle_in_PBE0-D3(BJ)": {"imaginary_wavenumber_cm⁻¹": 162, "breaking": [{"bond": "N–H", "length_Å": 1.747, "order": 0.17}, {"bond": "Ru–O", "length_Å": 2.23, "order": 0.23}], "forming": [{"bond": "O–H", "length_Å": 1.032, "order": 0.6}, {"bond": "Ru–N", "length_Å": 2.04, "order": 0.55}], "moving_hydrogen's_intrinsic_charge_e": 0.39, "centre's_intrinsic_charge_e": 0.9, "atoms_Å": "Ru 0.000 0.000 0.000; C 3.002 0.433 -3.564; C 2.755 1.730 -2.787; C 3.887 1.949 -1.779; C 2.724 2.898 -3.763; C 1.458 1.556 -1.995; O 1.512 0.571 -1.196; C 0.381 2.423 -2.189; C -0.870 2.357 -1.566; C -2.007 3.287 -1.984; C -1.540 4.507 -2.768; C -2.941 2.442 -2.860; C -2.758 3.744 -0.733; O -1.193 1.521 -0.678; H 3.945 0.505 -4.110; H 2.203 0.252 -4.286; H 3.053 -0.419 -2.888; H 3.951 1.115 -1.081; H 4.839 2.037 -2.306; H 3.730 2.865 -1.206; H 3.683 2.951 -4.284; H 2.572 3.852 -3.255; H 1.946 2.778 -4.519; H 0.518 3.202 -2.916; H -1.100 4.236 -3.729; H -2.398 5.151 -2.974; H -0.810 5.093 -2.206; H -2.438 2.123 -3.775; H -3.816 3.032 -3.143; H -3.275 1.551 -2.327; H -3.610 4.362 -1.022; H -2.112 4.339 -0.083; H -3.122 2.891 -0.163; C -1.502 -0.790 3.436; C -2.648 0.072 2.908; C -3.848 -0.125 3.834; C -2.262 1.557 2.923; C -2.986 -0.303 1.476; O -1.952 -0.764 0.759; C -4.231 -0.167 0.972; C -4.615 -0.413 -0.406; C -6.051 -0.056 -0.805; C -6.248 -0.333 -2.288; C -7.022 -0.912 0.012; C -6.303 1.428 -0.524; O -3.838 -0.876 -1.224; H -1.292 -0.513 4.471; H -1.766 -1.849 3.413; H -0.589 -0.661 2.861; H -3.541 0.087 4.860; H -4.671 0.550 3.600; H -4.218 -1.151 3.795; H -3.130 2.176 2.687; H -1.893 1.838 3.912; H -1.489 1.782 2.191; H -4.992 0.177 1.652; H -5.566 0.263 -2.894; H -7.273 -0.090 -2.576; H -6.058 -1.381 -2.521; H -6.936 -0.725 1.083; H -6.846 -1.976 -0.162; H -8.049 -0.686 -0.285; H -6.205 1.670 0.535; H -7.316 1.693 -0.835; H -5.604 2.057 -1.079; C 0.747 1.057 1.403; O 1.276 1.674 2.204; C 0.974 -1.475 0.572; O 1.574 -2.385 0.908; N -0.903 -1.093 -1.466; H -2.125 -1.045 -0.219; H -1.203 -0.529 -2.252; H -0.396 -1.881 -1.846"}}, "rates": {"method": "Transition-state theory for this one path, with no tunnelling or recrossing, for a free precursor molecule in 100 Pa of the co-reactant. It's capped where the step or its reverse would outrun the collisions of hard spheres 5 Å across. Where the two bind by over about 90 kJ/mol, most of the precursor can be held as their complex, and reacts more slowly than this. It's the forward rate alone, in the high-pressure limit, so a small molecule at a reactor's pressure can be far slower, and a surface far faster. The rates aren't checked against measurements, and an error of 10 kJ/mol changes one 8-fold at 300 °C. The methods share their entropies, whose error can be tenfold too, and isn't in the spread.", "200 °C": {"log10_of_the_rate_per_s": {"ωB97M-V": -12.8, "PBE0-D3(BJ)": -12.9, "r²SCAN-D4": -13.3, "ωB97M(2)": -13.5}, "spread_across_methods_in_powers_of_ten": 0.7, "in_ωB97M-V": {"set_by": "the saddle", "ΔH_kJ_per_mol": 135, "log10_of_the_prefactor_of_exp(−ΔH/RT)_per_s": 2.1}}, "300 °C": {"log10_of_the_rate_per_s": {"ωB97M-V": -10.2, "PBE0-D3(BJ)": -10.3, "r²SCAN-D4": -10.6, "ωB97M(2)": -10.7}, "spread_across_methods_in_powers_of_ten": 0.6, "in_ωB97M-V": {"set_by": "the saddle", "ΔH_kJ_per_mol": 136, "log10_of_the_prefactor_of_exp(−ΔH/RT)_per_s": 2.2}}, "400 °C": {"log10_of_the_rate_per_s": {"ωB97M-V": -8.3, "PBE0-D3(BJ)": -8.4, "r²SCAN-D4": -8.7, "ωB97M(2)": -8.8}, "spread_across_methods_in_powers_of_ten": 0.5, "in_ωB97M-V": {"set_by": "the saddle", "ΔH_kJ_per_mol": 136, "log10_of_the_prefactor_of_exp(−ΔH/RT)_per_s": 2.3}}}, "species": [{"species": "Ru(thd)2(CO)2", "name": "dicarbonylbis(2,2,6,6-tetramethyl-3,5-heptanedionato)ruthenium", "formula": "C24H38O6Ru", "spin": "singlet", "spins_tried": ["singlet", "triplet", "quintet"], "starts_relaxed": {"by the learned potential": 62, "by DFT, until clearly higher": 6}, "in_PBE0-D3(BJ)": {"bonds_to_the_centre": [{"ligand": "thd", "count": 2, "binds": "by 2 of its 2 possible donor atoms", "distances_Å": {"Ru–O": [2.039, 2.049]}, "sum_of_those_bonds'_orders": 0.73, "ligand's_intrinsic_charge_e": -0.46}, {"ligand": "CO", "count": 2, "distances_Å": {"Ru–C": 1.862}, "bond_order": 1.06, "relaxed_force_constant_N_per_m": 316, "ligand's_intrinsic_charge_e": -0.01}], "angles_degrees": {"C–Ru–C": [90], "C–Ru–O": [92, 93, 176], "O–Ru–O": [84, 91, 173]}, "centre's_charge_e": {"intrinsic": 0.93, "Bader": 1.41}, "dipole_moment_D": 3.28, "highest_filled_level_eV": -6.27, "orbital_gap_eV": 5.05, "zero_point_energy_kJ_per_mol": 1535.0, "entropy_at_298_K_J_per_mol_K": 885, "strongest_harmonic_infrared_bands_[cm⁻¹,km/mol]": [[1491, 353], [1568, 804], [1627, 652], [2088, 782], [2149, 809]], "atoms_Å": "Ru 0.000 0.000 0.000; C -1.764 4.359 -0.668; C -2.069 3.362 -1.790; C -3.470 2.779 -1.585; C -2.014 4.080 -3.130; C -1.072 2.211 -1.663; O -1.114 1.633 -0.539; C -0.224 1.869 -2.719; C 0.739 0.856 -2.720; C 1.559 0.563 -3.978; C 1.281 1.518 -5.132; C 3.042 0.641 -3.609; C 1.211 -0.864 -4.412; O 1.033 0.092 -1.755; H -2.487 5.177 -0.694; H -0.765 4.785 -0.783; H -1.820 3.873 0.305; H -3.531 2.240 -0.640; H -4.209 3.583 -1.582; H -3.725 2.088 -2.392; H -2.750 4.887 -3.136; H -2.252 3.412 -3.960; H -1.034 4.526 -3.313; H -0.322 2.442 -3.622; H 1.509 2.552 -4.869; H 1.911 1.245 -5.980; H 0.242 1.464 -5.464; H 3.315 1.651 -3.296; H 3.653 0.378 -4.475; H 3.276 -0.045 -2.796; H 1.800 -1.138 -5.290; H 0.153 -0.947 -4.672; H 1.422 -1.573 -3.612; C -3.243 1.347 3.061; C -3.193 -0.175 2.890; C -2.395 -0.795 4.039; C -4.612 -0.726 2.912; C -2.442 -0.450 1.586; O -1.244 -0.041 1.615; C -3.083 -1.079 0.515; C -2.537 -1.347 -0.742; C -3.349 -2.064 -1.821; C -3.451 -1.118 -3.021; C -2.568 -3.317 -2.225; C -4.748 -2.464 -1.375; O -1.369 -1.038 -1.117; H -3.740 1.598 4.001; H -2.238 1.767 3.072; H -3.801 1.814 2.246; H -2.878 -0.564 4.991; H -2.346 -1.882 3.940; H -1.379 -0.406 4.060; H -4.630 -1.811 2.788; H -5.069 -0.497 3.877; H -5.237 -0.277 2.138; H -4.100 -1.385 0.676; H -4.033 -0.230 -2.767; H -3.950 -1.625 -3.850; H -2.462 -0.799 -3.347; H -2.471 -4.008 -1.384; H -1.569 -3.055 -2.571; H -3.093 -3.836 -3.031; H -4.724 -3.151 -0.527; H -5.255 -2.972 -2.197; H -5.352 -1.596 -1.102; C 1.252 1.031 0.914; O 2.016 1.665 1.474; C 0.898 -1.546 0.518; O 1.447 -2.495 0.832"}}, {"species": "NH3", "name": "ammonia", "formula": "H3N", "smiles": "N", "spin": "singlet"}, {"species": "Ru(NH2)(thd)(CO)2", "name": "amidodicarbonyl(2,2,6,6-tetramethyl-3,5-heptanedionato)ruthenium", "formula": "C13H21NO4Ru", "spin": "singlet", "spins_tried": ["singlet", "triplet", "quintet"], "starts_relaxed": {"by the learned potential": 58, "by DFT, until clearly higher": 8}, "in_PBE0-D3(BJ)": {"bonds_to_the_centre": [{"ligand": "NH2", "count": 1, "distances_Å": {"Ru–N": 1.934}, "bond_order": 0.86, "relaxed_force_constant_N_per_m": 286, "ligand's_intrinsic_charge_e": -0.32}, {"ligand": "thd", "count": 1, "binds": "by 2 of its 2 possible donor atoms", "distances_Å": {"Ru–O": [2.049, 2.087]}, "sum_of_those_bonds'_orders": 0.64, "ligand's_intrinsic_charge_e": -0.49}, {"ligand": "CO", "count": 1, "distances_Å": {"Ru–C": 1.806}, "bond_order": 1.27, "relaxed_force_constant_N_per_m": 366, "ligand's_intrinsic_charge_e": -0.03}, {"ligand": "CO", "count": 1, "distances_Å": {"Ru–C": 1.858}, "bond_order": 1.07, "relaxed_force_constant_N_per_m": 335, "ligand's_intrinsic_charge_e": -0.03}], "angles_degrees": {"C–Ru–C": [89], "C–Ru–N": [93, 113], "C–Ru–O": [93, 94, 96, 175], "N–Ru–O": [84, 152], "O–Ru–O": [88]}, "centre's_charge_e": {"intrinsic": 0.87, "Bader": 1.24}, "dipole_moment_D": 2.81, "highest_filled_level_eV": -6.2, "orbital_gap_eV": 4.47, "zero_point_energy_kJ_per_mol": 859.4, "entropy_at_298_K_J_per_mol_K": 646, "strongest_harmonic_infrared_bands_[cm⁻¹,km/mol]": [[1466, 192], [1568, 514], [1633, 514], [2063, 866], [2138, 784]], "atoms_Å": "Ru 0.000 0.000 0.000; N -0.578 -0.621 -1.738; H -0.849 -1.596 -1.779; H -0.197 -0.342 -2.630; C -2.192 -3.712 3.480; C -1.824 -3.371 2.042; C -3.071 -3.490 1.161; C -0.753 -4.349 1.551; C -1.268 -1.959 1.867; O -0.963 -1.682 0.665; C -1.154 -1.093 2.952; C -0.774 0.255 2.895; C -0.856 1.144 4.137; C -1.370 0.424 5.376; C -1.791 2.311 3.808; C 0.553 1.677 4.411; O -0.356 0.859 1.868; H -2.973 -3.056 3.867; H -1.328 -3.655 4.145; H -2.571 -4.735 3.518; H -2.836 -3.263 0.122; H -3.853 -2.805 1.495; H -3.465 -4.507 1.216; H 0.150 -4.283 2.162; H -1.131 -5.372 1.614; H -0.483 -4.141 0.516; H -1.460 -1.471 3.910; H -1.399 1.127 6.211; H -0.721 -0.404 5.666; H -2.382 0.039 5.234; H -1.437 2.856 2.934; H -2.805 1.957 3.606; H -1.834 2.998 4.655; H 0.938 2.215 3.545; H 0.530 2.359 5.264; H 1.242 0.863 4.646; C 1.659 -0.555 0.448; O 2.715 -0.956 0.644; C 0.754 1.543 -0.708; O 1.227 2.486 -1.142"}}, {"species": "Hthd", "name": "2,2,6,6-tetramethyl-3,5-heptanedione (enol)", "formula": "C11H20O2", "smiles": "CC(C)(C)C(=O)/C=C(\\O)C(C)(C)C", "spin": "singlet"}], "run_times": ["search over shapes, conformers and spins, with the learned potential OrbMol-v2, 4 runs (4 to 69 atoms): 11 to 2,154 s each on 4 vCPUs (AMD EPYC).", "PBE0-D3(BJ) relaxations and vibrations, in the DFT code (69 atoms): 337 s on one H200.", "single points in four functionals, with PBE0's charges and bond orders, in the DFT code (69 atoms): 73 s on one H200.", "PBE0-D3(BJ) relaxations and vibrations, in the DFT code (4 atoms): 7 s on 4 vCPUs (AMD EPYC).", "single points in four functionals, with PBE0's charges and bond orders, in the DFT code (4 atoms): 15 s on 4 vCPUs (AMD EPYC).", "PBE0-D3(BJ) relaxations and vibrations, in the DFT code, 2 runs (33 to 40 atoms): 122 to 2,985 s each on 16 vCPUs (AMD EPYC).", "single points in four functionals, with PBE0's charges and bond orders, in the DFT code, 2 runs (33 to 40 atoms): 116 to 475 s each on 16 vCPUs (AMD EPYC).", "PBE0 single points without and with spin–orbit coupling, in the DFT code, 2 runs (69 to 73 atoms): 80 to 106 s each on 32 vCPUs (AMD EPYC).", "PBE0 single points without and with spin–orbit coupling, in the DFT code (4 atoms): 3 s on 4 vCPUs (AMD EPYC).", "PBE0 single points without and with spin–orbit coupling, in the DFT code (40 atoms): 49 s on 16 vCPUs (AMD EPYC).", "PBE0 single points without and with spin–orbit coupling, in the DFT code (33 atoms): 37 s on 8 vCPUs (AMD EPYC).", "search for the saddle point, with the learned potential OrbMol-v2 (73 atoms): 4,996 s on 4 vCPUs (AMD EPYC).", "PBE0-D3(BJ) saddle search and vibrations, in the DFT code (73 atoms): 192 s on one H200.", "single points in four functionals, with PBE0's charges and bond orders, in the DFT code (73 atoms): 94 s on one H100."]}